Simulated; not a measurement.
{"material": "amorphous C₅₂Si₂₄N₁₄O₁₀ at 2.413 g/cm³", "family": "covalent amorphous films", "design": {"base": "C", "second": "N", "second_percent": 14, "third": "O", "third_percent": 10, "fourth": "Si", "fourth_percent": 24, "packing": 81}, "nominal_atomic_percent": {"C": 52.0, "N": 14.0, "O": 10.0, "Si": 24.0}, "method": "Learned potentials (NEPs) cooled 6 melts of about 100 atoms (starting temperature 4300 to 4900 K) at 9.7 to 170 K/ps, at the design's density. Of several coolings of each, the amorphous one of lowest energy was annealed by the learned potential PET-MAD. The amorphous ones were 6 from NEP89. r²SCAN+rVV10 then relaxed each glass's atoms at 0 K. Springs hindered gas molecules from forming while it was hot, and O from bonding to C or H. The density is an input. So fast a quench leaves far more dangling bonds than a real film has, and the composition may really crystallise or unmix. VASP then calculated the cells in r²SCAN+rVV10 at one k-point, without spin. A cell counts as relaxed if no force is over 0.15 eV/Å. A learned potential proposes how the ions follow a strain or a field, and directions in which it slides are pinned. That can leave one cell's modulus a fifth too high. The moduli are Voigt's averages, an upper bound. Neighbours are counted within 0.4 Å of the sum of their covalent radii but not across four-membered rings, and their means are over the atoms other than hydrogen. The mean bond length averages each kind of bond's median, and leaves out bonds to hydrogen. The formation energy is from the elements' crystals and molecules, whose runs had their own cutoff and k-meshes, with no correction. The electrons' responses are plain r²SCAN's. The spectrum is of independent electrons on a finer mesh, with the empty bands raised by HSE06's shift. The index is at 633 nm, from ε∞ in a finite field, with that spectrum's dispersion. A defect's absorption can pull a cell's index below √ε∞.", "check_against_measurements": {"summary": "Against measurements on deposited films, at their measured densities, this method's mean error, and its root-mean-square error in a change, were: Young's modulus 15% high and 31% (9 cases, and 4 with no value); index 31% high and 76% (10 cases, and 7 with no value); dielectric constant κ 4% low and 23% (13 cases, and 1 with no value). Over amorphous materials of all sorts, they were 1% high and 2% for 50 bond lengths, and 1% high and 13% for 53 coordination numbers. The index did no better than predicting no change. No formation energy or thermal conductivity was compared.", "properties": {"Young's modulus": {"bar": "missed, with an error in a change of 31%, against a bar of 22% and 143% for predicting no change", "least_change_taken_as_resolved": "37%"}, "dielectric constant κ": {"bar": "missed, with an error in a change of 23%, against a bar of 15% and 40% for predicting no change", "least_change_taken_as_resolved": "27%"}, "mean bond length": {"bar": "missed, with an error in a change of 2.7% among films, against a bar of 2% and 22% for predicting no change", "least_change_taken_as_resolved": "4%"}, "mean coordination number": {"bar": "missed, with an error in a change of 13% (15% among films), against a bar of 10% and 69% for predicting no change", "least_change_taken_as_resolved": "17%"}}, "failed": {"refractive index": "an error in a change of 76%, against a bar of 3.5% and 18% for predicting no change"}}, "density_g_per_cm3": {"mean": 2.413, "standard_error": 0.0, "cells": 6}, "youngs_modulus_gpa": {"mean": 183.995, "standard_error": 5.498, "cells": 6}, "mean_coordination": {"mean": 3.173, "standard_error": 0.018, "cells": 6}, "mean_bond_length_angstrom": {"mean": 1.642, "standard_error": 0.004, "cells": 6}, "formation_energy_ev_per_atom": {"mean": -0.3, "standard_error": 0.019, "cells": 6}, "pressure_gpa": {"mean": -2.302, "standard_error": 0.78, "cells": 6}, "reuss_lower_bound_on_youngs_modulus_gpa": 159.438, "neighbours": {"C": {"C": {"number": 2.372, "median_distance_angstrom": 1.432}, "N": {"number": 0.074, "median_distance_angstrom": 1.379}, "Si": {"number": 0.628, "median_distance_angstrom": 1.884}}, "N": {"C": {"number": 0.274, "median_distance_angstrom": 1.379}, "Si": {"number": 2.679, "median_distance_angstrom": 1.757}}, "O": {"Si": {"number": 2.05, "median_distance_angstrom": 1.643}}, "Si": {"C": {"number": 1.361, "median_distance_angstrom": 1.884}, "N": {"number": 1.562, "median_distance_angstrom": 1.757}, "O": {"number": 0.854, "median_distance_angstrom": 1.643}, "Si": {"number": 0.208, "median_distance_angstrom": 2.315}}}, "notes_on_the_results": {"remarks": ["Cell 1 gave no response to a field. Its ε∞ was very uneven or far too large, as a level in the gap can make it, and is left out.", "Cell 2 gave no response to a field. The electrons didn't reach self-consistency.", "Cell 3 gave no response to a field. Its gap in r²SCAN is under 0.25 eV, which is too narrow for a finite field.", "Cell 4 gave no response to a field. Its gap in r²SCAN is under 0.25 eV, which is too narrow for a finite field.", "HSE06's highest filled and lowest empty levels at Γ, which may be a defect's, lie 0.97, 0.72, 0.28, 0.38 eV apart in the cells. It puts the six levels on each side of the gap 0.55 eV further apart, on average, than r²SCAN does."]}, "run_times": ["melt and quenches on learned NEPs in LAMMPS, and an anneal on PET-MAD-S 1.6, 6 runs (100 atoms): 5,150 to 7,819 s each on 4 vCPUs (AMD EPYC).", "r²SCAN+rVV10 relaxation in VASP, 6 runs (100 atoms): 308 to 884 s each on 16 vCPUs (AMD EPYC, Intel Xeon).", "r²SCAN response to a field in VASP (100 atoms): 1,700 s on 16 vCPUs (AMD EPYC).", "r²SCAN+rVV10 force constants in VASP (100 atoms): 337 s on 16 vCPUs (Intel Xeon).", "r²SCAN+rVV10 elastic constants in VASP, 6 runs (100 atoms): 785 to 1,104 s each on 16 vCPUs (AMD EPYC, Intel Xeon).", "HSE06 levels in VASP, 4 runs (100 atoms): 113 to 360 s each on 16 vCPUs (AMD EPYC, Intel Xeon).", "r²SCAN optical spectrum in VASP, 4 runs (100 atoms): 256 to 750 s each on 16 vCPUs (AMD EPYC, Intel Xeon).", "r²SCAN response to a field in VASP, with no result, 3 runs: 101 to 3,265 s each on 16 vCPUs (AMD EPYC)."]}